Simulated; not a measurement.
{"formula": "NbRuAs", "space_group": "Pnma", "property": "Mössbauer parameters", "of": {"nucleus": "99Ru"}, "method": {"name": "r²SCAN", "program": "dft", "known_error": "In our tests its isomer shifts missed 11 measured ones by 0.06 mm/s on average, of a range of 1.9."}, "notes": ["The parameters are for atoms at rest. Velocities are for the γ ray of 89.4 keV. The coupling is eQVzz, for the excited level's tabulated quadrupole moment Q of +231 mb (Stone, IAEA, INDC(NDS)-0833, 2021).", "The isomer shift is against Ru metal, from the density at the nucleus by a straight line that is fitted to the measured shifts of 11 sites. Four of those are complex ions, which we calculated in salts of our own choice. We haven't compared this nucleus's calculated couplings with measured ones."], "structure": {"cell": {"a": 6.468, "b": 3.867, "c": 7.345}, "sites": [["Nb", "4c", 0.0245, 0.25, 0.1763], ["Ru", "4c", 0.1434, 0.25, 0.5616], ["As", "4c", 0.2647, 0.25, 0.8765]], "relaxed_in": "r²SCAN", "starting_structure": "a calculated one from the Open Quantum Materials Database"}, "values": {"sites": {"Ru": {"isomer_shift_mm_per_s": -0.5, "quadrupole_coupling_mm_per_s": -0.09, "Vzz_1e21_V_per_m2": -1.16, "asymmetry": 0.39, "Vzz_axis": "along b"}}}, "ground_state": {"method": "r²SCAN", "program": "dft", "energy_above_hull_meV_per_atom": 45, "magnetic_order": "none"}, "notes_on_the_results": {"notes": ["By Löwdin's projections, Ru's d orbitals hold 7.51 electrons, and dxy + dx²−y² − (dxz + dyz)/2 − dz² is −0.04, with z along the axis of Vzz. These counts move charge from anions to cations, so they compare only between sites with like neighbours, and to about 0.03 electron. A positive imbalance makes Vzz more positive, but uneven p orbitals, which aren't counted, often outweigh it.", "The remaining notes are on the crystal's structure and ground state.", "The crystal lies 45 meV per atom above another structure of this formula, one built by analogy with a form of NbRuSb, in space group F-43m."]}, "run_times": {"this_property": ["r²SCAN single point with electric field gradients (12 atoms, 1,008 k-points): 16 s on 16 vCPUs (AMD EPYC).", "r²SCAN single point with electric field gradients (12 atoms, 480 k-points): 29 s on 4 vCPUs (AMD EPYC).", "r²SCAN single point (12 atoms, 480 k-points): 48 s on 4 vCPUs (AMD EPYC).", "Together these used 9.4 vCPU-minutes."]}}